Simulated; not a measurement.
{"formula": "CsNaTe", "space_group": "P4/nmm", "property": "point defect", "of": {"defect": "Te vacancy"}, "method": {"name": "r²SCAN+rVV10 supercell at one k-point, searched from several starting structures in PBEsol, corrected for its size, and set against HSE06's band edges", "program": "VASP 6.6.1, with our DFT code for the band edges and the permittivity, and pydefect 0.10.1 for the correction", "known_error": "Seven anion vacancies' levels were 0.6 eV from measured ones on average; formation energies were 0.5 eV off for Schottky and Frenkel pairs, nearly all in halides, and a like calculation of neutral oxygen vacancies was 0.8 eV off."}, "notes": ["Charges from +2 to 0 were calculated, in a supercell of 48 atoms whose images lie 13.6 Å apart. There, at one mean-value k-point, away from Γ, VASP relaxed six defect structures with PBEsol, and then, with r²SCAN+rVV10, the best at each charge that the defect held. A relaxation stops, often at its first step in the second functional, once it is predicted to gain under 4 meV more in the first or 8 meV in the second, and that gain is counted. One that runs out of steps may have up to 50 meV left. The size correction (after Kumagai and Oba) uses a static permittivity of 7.3 to 7.6 by axis.", "The remaining notes are on the crystal's structure and ground state.", "The gap in r²SCAN+rVV10 is typically 20 to 30% too narrow, by our tests.", "With spin–orbit coupling a gap in r²SCAN+rVV10 is usually too narrow, so it needn't be nearer the real one than the gap without."], "caution": "Some of these results are doubtful; see the notes after them.", "structure": {"origin_choice": 2, "cell": {"a": 5.278, "c": 8.508}, "sites": [["Cs", "2c", 0.25, 0.25, 0.3449], ["Na", "2a", 0.75, 0.25, 0], ["Te", "2c", 0.25, 0.25, 0.7998]], "relaxed_in": "r²SCAN+rVV10", "starting_structure": "a calculated one from the Materials Project"}, "values": {"host_band_gap_eV": 2.9, "stable_charges": [2, 1, 0], "further_charges_may_be_stable": true, "transition_levels": [{"charges": "+2/+1", "above_valence_band_eV": 1.03, "below_conduction_band_eV": 1.87}, {"charges": "+1/0", "above_valence_band_eV": 2.12, "below_conduction_band_eV": 0.78}], "formation_energy_with_fermi_level_at_valence_band_top_eV": {"+2": -2.54, "+1": -1.51, "0": 0.61}, "formation_energy_with_fermi_level_in_mid_gap_eV": -0.06, "growth_for_these_energies": {"favours_the_defect": "most", "chemical_potentials_from_elements_at_0_K_eV": {"Te": -3.68}, "in_equilibrium_with": ["elemental Na", "solid Cs₂Te from the Materials Project"]}, "opposite_growth": {"chemical_potentials_from_elements_at_0_K_eV": {"Te": -0.28}, "in_equilibrium_with": ["solid Cs₂Te₂ from the Materials Project", "solid Na₂Te from the Materials Project"], "adds_to_formation_energy_eV": 3.4}, "unpaired_electrons": {"+2": 0, "+1": 1, "0": 0}, "capture_of_a_carrier": {"charge_before": 2, "captures": "electron", "zero_phonon_line_eV": 1.87, "relaxation_energy_eV": 0.48, "mean_phonon_energy_meV": 15, "huang_rhys_factor": 31.8, "classical_barrier_to_nonradiative_capture_eV": 1.02, "emission_peak_if_radiative_eV": 1.39, "emission_width_at_300_K_eV": 0.37}}, "ground_state": {"method": "r²SCAN+rVV10", "program": "our DFT code", "energy_above_hull_meV_per_atom": 0, "magnetic_order": "none"}, "notes_on_the_results": {"notes": ["Aligned by the mean electrostatic potential, HSE06's valence-band top lies 0.28 eV below r²SCAN+rVV10's, and its conduction-band bottom 0.02 eV above r²SCAN+rVV10's, whose gap is 2.59 eV with the supercell's settings. These values leave out spin–orbit coupling, which narrows the ground state's gap by 0.25 eV. Unless it is said below, a deep level stays put while those edges move, so its depth changes by that edge's shift.", "At a charge of +2, its 4 nearest Na (at first 3.14 Å away) move about 0.4 Å outwards. At a charge of +1, with one unpaired electron, its 4 nearest Na (at first 3.14 Å away) move about 0.15 Å outwards. At a charge of 0, its 4 nearest Na (at first 3.14 Å away) move about 0.1 Å inwards.", "At a charge of +2 the defect can capture an electron from the conduction-band bottom, which frees 1.87 eV. The atoms then move, by 4.0 amu^½ Å in mass-weighted distance, and give 0.48 eV to phonons, so the emission peaks at 1.39 eV. Of that relaxation, 0.21 eV is the correction for the cell's size, mostly for the ions' polarisation beyond it. The motion and its forces are only those within the cell. By the forces that set off that motion, the phonons' mean energy is 15 meV, and so the Huang–Rhys factor is 32. That makes the band 0.20 eV wide at half its height in the cold, and 0.37 eV at 300 K. The two states' parabolas cross 1.0 eV up, which is the classical barrier to capture without light. Any error in HSE06's gap passes into these energies. Stiff modes rule the phonons' mean energy, so the Huang–Rhys factor is a lower bound. In our tests in GaN, this method's emission peaks were 0.15 to 0.9 eV too low.", "No run was made at a negative charge, since the search stops where PBEsol shows no level of the defect's own for more electrons, so such a state isn't ruled out.", "With the Fermi level less than 1.51 eV above the valence-band top its energy is below zero, so it would form until it had pushed the Fermi level back.", "HSE06 often makes so wide a gap too narrow, by a few tenths of an eV or, in the widest, by over 2 eV, so levels may lie further from one edge or both than is given, and one just inside the true gap may be missed. The edges' error also passes into the formation energies of charged states, and of those with a shallow or localised carrier.", "The remaining notes are on the crystal's structure and ground state.", "Learned potentials relaxed some other structures of this formula and put them higher, and DFT didn't calculate them, so one may still be lower."]}, "run_times": {"this_property": ["Our DFT code, r²SCAN single point, 2 runs (6 atoms): 7 s (36 k-points) and 8 s (150 k-points) on 4 vCPUs (AMD EPYC).", "Our DFT code, r²SCAN single point with band energies, 2 runs (6 atoms, 36 k-points): 8 s (bands at 12 k-points) and 12 s (bands at 46 k-points) on 4 vCPUs (AMD EPYC).", "Our DFT code, HSE06 single point with band energies (6 atoms, 75 k-points, bands at 2 k-points): 43 s on 16 vCPUs (Intel Xeon).", "Our DFT code, r²SCAN single point with band energies (6 atoms, 72 k-points, bands at 4 k-points): 13 s on 4 vCPUs (Intel Xeon).", "Our DFT code, r²SCAN DFPT Γ-point phonons, permittivity and Born charges with their ground state (6 atoms, 64 k-points, further k-points of its own for the field's response): 15 s on 16 vCPUs (AMD EPYC).", "pydefect, finite-size charge corrections, 8 runs: 2 to 3 s each on 4 vCPUs, summing to 23 s.", "Its runs, timed or not, include those on the perfect crystal, and any on an element, but not those behind its hull of competing phases."]}}